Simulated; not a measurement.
{"formula": "RbBiHg2Br8", "space_group": "P-1", "property": "orbital make-up of the electronic states", "method": {"name": "r²SCAN+rVV10, with Löwdin's projections of the states", "program": "our DFT code", "known_error": "In our tests on 61 crystals, our DFT code and VASP agreed within 0.05 eV on a centre and 1 point on a share nine times in ten, but another choice of orbitals often changes a share by 10 to 60% of itself, and typically moves a centre by 0.1 eV, or by 0.3 for an early metal's d and 0.7 for a metal's p."}, "notes": ["Our DFT code projects the states on free atoms' orbitals, made orthogonal by Löwdin's method, and our own script averages over energy, so counts and shares are approximate.", "A shell's centre is the mean energy of the middle 80% of its filled states, over all its element's atoms, and its marks are the means around their 10% and 90% points. Its count includes its share of the bonds, so a formally empty shell has one too.", "Energies are from the valence-band top, and states are counted down to −17 eV. A shell may have gaps between its marks, so its centre is a mean and needn't be a level. Weight in a distant band can pull a mark far out, and the centre too.", "The shares of the highest filled and the lowest empty state are means over any states that are degenerate with them. Those within 0.3 eV can differ, since a flatter band nearby can outweigh that state.", "These states are calculated without spin–orbit coupling, which would split Bi 6p, Br 4p, Hg 5d and Rb 4p."], "caution": "Some of these results are doubtful; see the notes after them.", "values": {"filled_shells": {"Rb 4p": {"electrons_per_atom": 6.0, "centre_eV": -9.44, "lower_mark_eV": -9.5, "upper_mark_eV": -9.4}, "Bi 6s": {"electrons_per_atom": 2.0, "centre_eV": -9.38, "lower_mark_eV": -12.6, "upper_mark_eV": -2.7}, "Bi 6p": {"electrons_per_atom": 2.0, "centre_eV": null, "lower_mark_eV": null, "upper_mark_eV": -2.3}, "Hg 5d": {"electrons_per_atom": 10.0, "centre_eV": -5.79, "lower_mark_eV": -6.3, "upper_mark_eV": -4.7}, "Br 4p": {"electrons_per_atom": 5.5, "centre_eV": -1.55, "lower_mark_eV": -3.7, "upper_mark_eV": -0.4}}, "shares_within_0.3_eV_of_the_valence_band_top_percent": {"Br 4p": 90, "Bi 6s": 5, "Hg 5d": 4, "the rest": 1}, "shares_within_0.3_eV_of_the_conduction_band_bottom_percent": {"Br 4p": 39, "Hg 5d": 2, "Bi 6p": 1, "the rest": 58}, "shares_of_the_highest_filled_state_percent": {"Br 4p": 89, "Bi 6s": 7, "Hg 5d": 3, "the rest": 1}, "shares_of_the_lowest_empty_state_percent": {"Br 4p": 38, "Hg 5d": 2, "the rest": 60}}, "structure": {"cell": {"a": 6.719, "b": 7.037, "c": 9.995, "alpha": 115.04, "beta": 93.07, "gamma": 101.09}, "sites": [["Rb", "1a", 0, 0, 0], ["Bi", "1b", 0, 0, 0.5], ["Hg", "2i", 0.4836, 0.2376, 0.794], ["Br", "2i", 0.0826, 0.703, 0.2147], ["Br", "2i", 0.1753, 0.8106, 0.6639], ["Br", "2i", 0.4, 0.2756, 0.5521], ["Br", "2i", 0.5093, 0.2789, 0.0593]], "relaxed_in": "r²SCAN+rVV10", "starting_structure": "a calculated one from the Alexandria database"}, "ground_state": {"method": "r²SCAN+rVV10", "program": "our DFT code", "energy_above_hull_meV_per_atom": 47, "magnetic_order": "none"}, "notes_on_the_results": {"notes": ["Part of Bi 6p lies far down, among the s bands, which pull its lower mark down to −13.0 eV, and can pull its centre too, which comes out at −4.01 eV, so neither is given as a value.", "The highest energy at which Rb 4p holds most of the states is −9.33 eV, and the next band begins 2.90 eV above that.", "The rest of the states lies in shells that aren't named, such as most elements' outer s, or in no orbital, as between the atoms. At the conduction-band bottom it is so large that the named shells are a poor description. Most metals' empty p shells aren't projected on, so their neighbours' counts and shares take in part of that weight.", "The remaining notes are on the crystal's structure and ground state.", "The crystal's relaxation moved far from the starting structure.", "Spin–orbit coupling narrows the gap in r²SCAN+rVV10 little, if at all. In our tests on such compounds of Pb, Bi or Po, that gap was typically 20 to 30% narrower than HSE06's, which may itself be too wide."]}, "run_times": {"this_property": ["Our DFT code, r²SCAN+rVV10 single point with density of states (12 atoms, 48 k-points, 567-point k-mesh for the density of states): 96 s on 16 vCPUs (Intel Xeon)."]}}